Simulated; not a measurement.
{"formula": "C5H11NO", "space_group": "P2_1/c", "property": "spin–orbit splittings at the band edges", "method": {"name": "r²SCAN with spin–orbit coupling", "program": "dft", "known_error": "In our tests on 11 semiconductors with no atom heavier than tellurium, r²SCAN's split-off energies were typically 5% under the measured ones (in Carrier and Wei, arXiv:cond-mat/0403409), while its gaps are usually too narrow, and its spin splittings have had only one test against measurement (Sakano et al., arXiv:1205.3005)."}, "notes": ["The bands, and so the gap, were made self-consistent with spin–orbit coupling, with no atom moved.", "The crystal has an inversion, which with time reversal keeps every level twofold, so no band's spins are split.", "Coordinates of k are in the reciprocal axes of the conventional cell.", "The remaining notes are on the crystal's structure and ground state.", "In a crystal of molecules, the gap in r²SCAN+rVV10 was typically 35 to 45% narrower than by G₀W₀ in our tests."], "caution": "The crystal's structure or ground state is in some doubt; see the notes after the results.", "structure": {"cell": {"a": 10.807, "b": 5.643, "c": 9.674, "beta": 104.69}, "sites": [["C", "4e", 0.1023, 0.0159, 0.3433], ["C", "4e", 0.1428, 0.2033, 0.4591], ["C", "4e", 0.2466, 0.1321, 0.934], ["C", "4e", 0.2898, 0.5427, 0.5561], ["C", "4e", 0.3822, 0.7289, 0.5311], ["H", "4e", 0.0269, 0.5969, 0.8638], ["H", "4e", 0.0658, 0.0971, 0.2384], ["H", "4e", 0.0594, 0.1903, 0.9657], ["H", "4e", 0.1829, 0.5966, 0.8371], ["H", "4e", 0.177, 0.1171, 0.5634], ["H", "4e", 0.2105, 0.0355, 0.8336], ["H", "4e", 0.2069, 0.6365, 0.5759], ["H", "4e", 0.3287, 0.2358, 0.9214], ["H", "4e", 0.3334, 0.0504, 0.1561], ["H", "4e", 0.4058, 0.6372, 0.2335], ["H", "4e", 0.4856, 0.4849, 0.1215], ["O", "4e", 0.4119, 0.7561, 0.9151], ["N", "4e", 0.4274, 0.6197, 0.1375]], "relaxed_in": "r²SCAN+rVV10", "starting_structure": "a measured one from the Crystallography Open Database"}, "values": {"r²SCAN_gap_without_the_coupling_eV": 5.54, "r²SCAN_gap_with_the_coupling_eV": 5.54, "valence_top_at": "Γ", "conduction_bottom_at": "near k = (0.42, 0.25, −0.42)", "valence_spin_splitting_meV": 0, "valence_spin_splitting_coefficient_α_eV_Å": 0, "conduction_spin_splitting_meV": 0, "conduction_spin_splitting_coefficient_α_eV_Å": 0}, "ground_state": {"method": "r²SCAN+rVV10", "program": "dft", "energy_above_hull_meV_per_atom": 50, "magnetic_order": "none"}, "notes_on_the_results": {"notes": ["Without the coupling, neither edge is a threefold level that lies clear of the other bands, so no split-off energy is given.", "The remaining notes are on the crystal's structure and ground state.", "Its volume ends 7% smaller than in the measured structure from which it began. The calculation leaves out thermal and zero-point expansion.", "Learned potentials relaxed some other structures of this formula and put them higher, and DFT didn't calculate them, so one may still be lower."]}, "run_times": {"this_property": ["r²SCAN single point, 2 runs (72 atoms): 7 s (16 k-points) and 10 s (72 k-points) on 16 vCPUs.", "r²SCAN single point with band energies, 2 runs (72 atoms, 16 k-points): 32 s (bands at 61 k-points) and 34 s (bands at 56 k-points) on 16 vCPUs (Intel Xeon).", "r²SCAN+SOC single point with band energies (72 atoms, 16 k-points, with a search for the band edges over many further k-points): 31 s on 16 vCPUs (Intel Xeon).", "Together these used 30 vCPU-minutes."]}}